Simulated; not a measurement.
{"formula": "CaEu3V4O12", "space_group": "Pm", "property": "plasma frequency and Fermi velocity", "method": {"name": "r²SCAN+U (U = 1 eV on V)", "program": "The DFT code and BoltzTraP2 26.3.1", "known_error": "In our tests on 28 metals, its plasma frequencies missed the measured ones by 13% in the median and were mostly too high, most of all in the magnets Fe and FeSn, at 1.7 and 2.6 times the measured."}, "notes": ["BoltzTraP2 interpolated the bands from 1262 irreducible k-points. The sums over the Fermi surface are at 300 K, without spin–orbit coupling. The plasma frequency is Drude's, unscreened. All electrons are taken to have one mean free path λ, which isn't calculated. Correlations that make electrons heavier are left out.", "These figures depend on the U, and this method can leave a real Mott insulator metallic.", "These are the figures of the magnetic order that is given, and can change much with that order.", "The remaining notes are on the crystal's structure and ground state.", "r²SCAN can make the volume of a compound of divalent Eu 5% too small. It also binds trivalent Eu too weakly, by about 0.6 eV for each Eu atom beyond its usual error, in our test against measurement.", "r²SCAN+U can choose the wrong magnetic order, or give one to a crystal that really has none."], "caution": "Some of these results are doubtful; see the notes after them.", "values": {"plasma_frequency_eV": 0.56, "rms_fermi_velocity_1e5_m_per_s": 0.41, "resistivity_times_mean_free_path_1e-16_ohm_m2": 82.0, "lowest_plasma_frequency_eV": 0.12, "highest_plasma_frequency_eV": 0.77, "resistivity_times_mean_free_path_along_best_axis_1e-16_ohm_m2": 49.2, "resistivity_times_mean_free_path_along_worst_axis_1e-16_ohm_m2": 816, "spin_polarisation_of_current_percent": -9}, "structure": {"cell": {"a": 5.399, "b": 7.746, "c": 5.396, "beta": 90.28}, "sites": [["Ca", "1a", -0.0045, 0, -0.0043], ["Eu", "1a", 0.4897, 0, 0.4897], ["Eu", "1b", 0.4973, 0.5, 0.4338], ["Eu", "1b", 0.9887, 0.5, 0.9349], ["V", "2c", 0.4921, 0.2474, 0.9626], ["V", "2c", 0.993, 0.2475, 0.4625], ["O", "1a", 0.5603, 0, 0.954], ["O", "1a", 0.929, 0, 0.4391], ["O", "1b", 0.0559, 0.5, 0.4782], ["O", "1b", 0.4313, 0.5, 0.9682], ["O", "2c", 0.1956, 0.2143, 0.7403], ["O", "2c", 0.283, 0.2213, 0.2449], ["O", "2c", 0.7009, 0.2797, 0.6787], ["O", "2c", 0.7853, 0.2838, 0.1864]], "relaxed_in": "r²SCAN+U (U = 1 eV on V)", "starting_structure": "a guess, made by putting other elements into another crystal's structure, and relaxing or resizing it with learned potentials"}, "ground_state": {"method": "r²SCAN+U", "program": "dft", "energy_above_hull_meV_per_atom": 0, "magnetic_order": "ferrimagnetic", "kind_of_order_is_decided_in_this_method": false}, "notes_on_the_results": {"notes": ["The plasma frequency is 0.77 eV at 4° from [101], 0.59 at 4° from [10−1] and 0.12 along b, with a root mean square of 0.56.", "The resistivity times λ is 49.2 × 10⁻¹⁶ Ω m² at 22° from the normal to the bc plane, 66.5 at 22° from c and 816 along b, with a harmonic mean of 82.0.", "The mean plasma frequency is 0.38 eV for the majority spin and 0.42 eV for the minority spin, which add in squares. In these sums the two spins have 0.52 and 0.29 states per eV and atom, with root-mean-square velocities of 0.35 and 0.51 × 10⁵ m/s. With one relaxation time, the current's spin polarisation is 9%, in favour of the minority spin.", "A plasma frequency under 0.2 eV may be mostly the k-mesh's noise.", "r²SCAN+U puts europium's filled 4f states too high, so the real crystal may be a semiconductor, with no Fermi surface.", "The remaining notes are on the crystal's structure and ground state.", "Its Eu has a moment of about 6 μB, which marks it as trivalent, or nearly so. The real trivalent ion has no moment in its ground state, since its orbital moment, which is left out here, cancels its spin. r²SCAN+U also puts its one empty majority-spin 4f level at or just above the Fermi level, which closes any real gap or makes it far too narrow.", "The magnetic order is undecided, since the lowest states are too close to rank with confidence.", "r²SCAN puts europium's filled 4f states too high, which often closes a gap, and then makes its magnetic order unreliable. In that functional the crystal's electrons nearly fill whole bands, so the real one may well be a semiconductor."]}, "run_times": {"this_property": ["r²SCAN+U single point with band energies, 7 runs (20 atoms, 392 k-points, spin-polarised): from 3.2 min (bands at 176 k-points) to 5.8 min (bands at 421 k-points) on 16 vCPUs (Intel Xeon), summing to 32 min.", "BoltzTraP2, band interpolation and Boltzmann transport, 3 runs (20 atoms, 11 bands): from 4 s (176 irreducible k-points) to 7 s (1,262 irreducible k-points) on 4 vCPUs (AMD EPYC), summing to 16 s.", "Together these used 8.5 vCPU-hours."]}}